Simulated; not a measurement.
{"formula": "GaAl3O6", "space_group": "R-3", "property": "point defect", "of": {"defect": "Si on Al's site", "site": ["Al", "6c", 0, 0, 0.3246]}, "method": {"name": "r²SCAN supercell at one k-point, searched from several starting structures in PBEsol, relaxed in VASP, given its energies by single points in our DFT code, corrected for its size, and set against HSE06's band edges", "program": "VASP 6.6.1 for the supercells' structures, with our DFT code for their energies, our DFT code for the band edges and the permittivity, and pydefect 0.10.1 for the correction", "known_error": "Twenty donors' levels were 0.15 eV from measured ones on average, but the seven deeper than 0.1 eV were 0.4 off and the worst 1.4; formation energies were 0.5 eV off for Schottky and Frenkel pairs, nearly all in halides, and a like calculation of neutral oxygen vacancies was 0.8 eV off. All those tests but the oxygen vacancies' had VASP's energies for the supercells, and not our DFT code's. The cells weren't relaxed again in our DFT code, which would usually change the energies only slightly."}, "notes": ["The remaining notes are on the crystal's structure and ground state.", "The gap in r²SCAN is typically 20 to 30% too narrow, by our tests."], "caution": "Some of these results are doubtful; see the notes after them.", "structure": {"cell": {"a": 4.816, "c": 26.233}, "sites": [["Ga", "6c", 0, 0, 0.0722], ["Al", "6c", 0, 0, 0.1751], ["Al", "6c", 0, 0, 0.3246], ["Al", "6c", 0, 0, 0.4272], ["O", "18f", 0.0011, 0.3114, 0.1259], ["O", "18f", 0.0115, 0.7051, 0.3746]], "relaxed_in": "r²SCAN", "starting_structure": "an ordered model of a disordered alloy, made by putting other elements into a structure from the Materials Project or the Crystallography Open Database and relaxing it with the learned potential PET-OMat"}, "values": {"host_band_gap_eV": 6.88, "stable_charges": null, "transition_levels": [{"charges": "+1/0", "above_valence_band_eV": null, "below_conduction_band_eV": null}, {"charges": "0/-1", "above_valence_band_eV": null, "below_conduction_band_eV": null}], "formation_energy_with_fermi_level_at_valence_band_top_eV": {"+1": -2.82, "0": null, "-1": 10.12}, "formation_energy_with_fermi_level_in_mid_gap_eV": 0.62, "growth_for_these_energies": {"favours_the_defect": "most", "chemical_potentials_from_elements_at_0_K_eV": {"Si": -2.4, "Al": -3.23}, "in_equilibrium_with": ["the phases into which the crystal would decompose, in its place", "solid GaO from our own calculations", "solid Al₂SiO₅ from the Materials Project"]}, "unpaired_electrons": {"+1": 0, "0": 1, "-1": 0}}, "ground_state": {"method": "r²SCAN", "program": "our DFT code", "energy_above_hull_meV_per_atom": 13, "magnetic_order": "none"}, "notes_on_the_results": {"notes": ["Charges from +1 to −1 were calculated, in a supercell of 80 atoms whose images lie 9.6 Å apart. There, at one mean-value k-point, away from Γ, VASP relaxed eleven defect structures with PBEsol, and then, with r²SCAN, the best at each charge that the defect held. A relaxation stops, often at its first step in the second functional, once it is predicted to gain under 4 meV more in the first or 8 meV in the second, and that gain is counted. One that runs out of steps may have up to 50 meV left. The size correction (after Kumagai and Oba) uses a static permittivity of 10.0 to 12.8 by axis. Of three sites it is on the one that is lowest at a charge of +1, by 0.05 and 0.18 eV in PBEsol. Its other charges were started only there, and on another site its levels may differ.", "Aligned by the mean electrostatic potential, HSE06's valence-band top lies 0.87 eV below r²SCAN's, and its conduction-band bottom 0.18 eV above r²SCAN's, whose gap is 5.83 eV with the supercell's settings. Unless it is said below, a deep level stays put while those edges move, so its depth changes by that edge's shift.", "The formation energies and levels are from single points in our DFT code with r²SCAN, at the same k-point, on the structures that VASP relaxed: the perfect cell's and the defect's at charges of +1, 0 and −1, and also as the trapped electron distorts it. The elements' energies are our DFT code's too, as the chemical potentials are. The structures, the spins, the orbitals that decide which states count and the relaxation that follows a capture are VASP's. So are r²SCAN's own gap and band edges above.", "The charges' crossing (+1/−1) lies 6.47 eV above the valence-band top.", "At a charge of +1, it has 6 O at 1.77 to 1.86 Å, where Al had 6 O at 1.86 to 1.95 Å. At a charge of −1, it has 6 O at 1.70 to 1.86 Å, where Al had 6 O at 1.86 to 1.95 Å. At a charge of 0 the defect has the localised electron. 49% of its orbital is on one Ga, with 31% in all on three O nearby. The Ga's 6 bonds to O, of 1.91 to 2.06 Å, lengthen by between 0.09 and 0.21 Å. The Ga moves 0.20 Å relative to those neighbours.", "These energies put the crystal 13 meV per atom above its competing phases of other formulas, which is within the functional's error, so it is taken as level with them, which narrows the chemical potentials' range or fixes them.", "The following capture's numbers are only for information, and aren't settled, since the energy of one of its two charges isn't. At a charge of 0 the defect can capture a hole from the valence-band top, which frees 6.22 eV. The atoms then move, by 2.2 amu^½ Å in mass-weighted distance, and give 1.84 eV to phonons, so the emission peaks at 4.38 eV. Of that relaxation, 0.41 eV is the correction for the cell's size, mostly for the ions' polarisation beyond it. The motion and its forces are only those within the cell. By the forces that set off that motion, the phonons' mean energy is 73 meV, and so the Huang–Rhys factor is 25. That makes the band 0.86 eV wide at half its height in the cold, and 0.92 eV at 300 K. The two states' parabolas cross 2.6 eV up, which is the classical barrier to capture without light. Any error in HSE06's gap passes into these energies.", "At a charge of 0 the electron is loosely trapped. In our tests such ones came out up to 1.1 eV deeper than in HSE06, so that charge's energy and levels aren't settled.", "These numbers aren't settled, and are only for information. The charges that came out stable are +1, 0 and −1. With the Fermi level at the valence-band top, the formation energy came out at 3.40 eV at a charge of 0. A localised carrier's energy is from an orbital of the distorted cell without it, and moves with its band edge from r²SCAN to HSE06. Counted from the valence-band top, the runs put the level (+1/0) at 6.22 eV and the level (0/−1) at 6.72 eV.", "O₂ is taken as no richer than at 1000 K and 1 bar, and all else is at 0 K. With the Fermi level less than 2.82 eV above the valence-band top its energy is below zero, so it would form until it had pushed the Fermi level back.", "Only the nearest neighbours are listed, so longer bonds may be left out. HSE06 often makes so wide a gap too narrow, by a few tenths of an eV or, in the widest, by over 2 eV, so levels may lie further from one edge or both than is given, and one just inside the true gap may be missed. The edges' error also passes into the formation energies of charged states, and of those with a shallow or localised carrier."]}, "run_times": {"this_property": ["Our DFT code, r²SCAN single point, 6 runs: from 4 s (20 atoms, 50 k-points) to 56 s (80 atoms, 1 k-point, spin-polarised) on 4 vCPUs, summing to 3.1 min.", "Our DFT code, HSE06 single point with band energies (20 atoms, 32 k-points, bands at 1 k-point): 32 s on 16 vCPUs (AMD EPYC).", "Our DFT code, r²SCAN single point with band energies, 2 runs (20 atoms, 108 k-points): 10 s (bands at 4 k-points) and 19 s (bands at 14 k-points) on 4 vCPUs.", "Our DFT code, r²SCAN DFPT Γ-point phonons, permittivity and Born charges with their ground state (20 atoms, 50 k-points, 50-point k-mesh for the density and further k-points of its own for the field's response): 23 s on 16 vCPUs (AMD EPYC).", "pydefect, finite-size charge corrections, 16 runs: 2 to 3 s each on 4 vCPUs, summing to 34 s.", "Its runs, timed or not, include those on the perfect crystal, and any on an element, but not those behind its hull of competing phases."]}}